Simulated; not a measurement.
{"formula": "NaYGeO4", "space_group": "Pnma", "property": "electric field gradients and quadrupole couplings", "method": {"name": "r²SCAN", "program": "dft", "known_error": "In our tests on 74 crystals, 83 quadrupole couplings of various elements lay typically 10% from the measured ones, and within 25% four times in five, though small ones can be far off."}, "notes": ["The gradients are for atoms at rest. Vzz is the tensor's principal value of largest size. A coupling is the size of eQVzz/h, for the isotope's tabulated quadrupole moment Q (Stone, IAEA, INDC(NDS)-0833, 2021). A site's number counts its element's sites in the structure's order.", "The remaining notes are on the crystal's structure and ground state.", "The gap in r²SCAN is typically 20 to 30% too narrow, by our tests."], "caution": "Some of these results are doubtful; see the notes after them.", "structure": {"cell": {"a": 11.407, "b": 6.445, "c": 5.262}, "sites": [["Na", "4a", 0, 0, 0], ["Y", "4c", 0.2226, 0.25, 0.4979], ["Ge", "4c", 0.4037, 0.25, 0.0569], ["O", "4c", 0.0461, 0.25, 0.3226], ["O", "4c", 0.3906, 0.25, 0.7297], ["O", "8d", 0.1726, 0.5423, 0.7098]], "relaxed_in": "r²SCAN", "starting_structure": "a calculated one from the Materials Project"}, "values": {"sites": {"Na": {"Vzz_1e21_V_per_m2": 1.23, "asymmetry": 0.36, "Vzz_axis": "at 82° to its shortest bond (to O)", "isotope": "23Na", "quadrupole_coupling_size_MHz": 3.1, "highest_NQR_line_MHz": 1.58}, "Y": {"Vzz_1e21_V_per_m2": 7.58, "asymmetry": 0.52}, "Ge": {"Vzz_1e21_V_per_m2": 6.07, "asymmetry": 0.97, "isotope": "73Ge", "quadrupole_coupling_size_MHz": 28.8, "highest_NQR_line_MHz": 4.41}, "O1": {"Vzz_1e21_V_per_m2": 8.96, "asymmetry": 0.03, "isotope": "17O", "quadrupole_coupling_size_MHz": 5.55, "highest_NQR_line_MHz": 1.66}, "O2": {"Vzz_1e21_V_per_m2": 9.5, "asymmetry": 0.11, "isotope": "17O", "quadrupole_coupling_size_MHz": 5.88, "highest_NQR_line_MHz": 1.76}, "O3": {"Vzz_1e21_V_per_m2": 7.44, "asymmetry": 0.05, "isotope": "17O", "quadrupole_coupling_size_MHz": 4.6, "highest_NQR_line_MHz": 1.38}}}, "ground_state": {"method": "r²SCAN", "program": "dft", "energy_above_hull_meV_per_atom": 0, "magnetic_order": "none"}, "notes_on_the_results": {"notes": ["Where the asymmetry is near 1, Vzz's sign and axis say little."]}, "run_times": {"this_property": ["r²SCAN single point with electric field gradients (28 atoms, 108 k-points): 10 s on 16 vCPUs (AMD EPYC)."]}}